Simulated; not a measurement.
{"material": "GaN with Mg on 25% of the cation sites and Ge on 25% of the cation sites, stress-free", "series": ["GaN with 12 Mg on cation sites and 12 X on cation sites, in a cell of 48 formula units, stress-free: the element X changes", "GaN with 12 X on cation sites and 12 Ge on cation sites, in a cell of 48 formula units, stress-free: the element X changes", "GaN with n Mg on cation sites and n Ge on cation sites, in a cell of 48 formula units, stress-free: the number n changes"], "method": "Plane-wave PAW DFT in our DFT code, with static nuclei, in a neutral periodic cell of 48 formula units, Ga24Mg12Ge12N48. Structures were searched with the learned potential PET-MAD, which also proposed the steps, and relaxed on r²SCAN+rVV10's forces at the k-point (¼, ¼, ¼). Values in r²SCAN, PBEsol and LDA are each relaxed again in that functional, on its own lattice, and HSE06's are single points on the r²SCAN+rVV10 structures. Energies, gaps and charges are taken on four k-points that include Γ, after a search for lower electronic states, which also tries spin in the main method, and in the others if the gap is narrow. A gap is between the last filled and the first empty level there, a defect's included. The smooth cutoff is centred at 570 eV, or 510 eV in HSE06. The cell's size and c/a are free, and it keeps its hexagonal shape. The cations are in one fixed quasi-random arrangement. Coordinations are Hoppe's effective ones, with their weighted bond lengths. The dopants' and vacancies' sites aren't searched again in the reversed state, so it can differ in energy. Uniform reversal is a climbing elastic band on which the columns of atoms along c are held in step. The atoms are otherwise free. A barrier is its top over the starting state. That top wasn't tested for a second unstable direction, so a lower way may lie beside it. The polarisation is half the charge that a reversal moves along c, by Berry phases. Those phases, and the images' and the reversed state's energies, are at (¼, ¼, ¼). The steepest slope is the field along c at which the band's own path would run downhill throughout. Nothing is relaxed in a field, so it only estimates the intrinsic coercive field. Real films switch by nuclei and moving walls, at lower fields. The free path holds no atoms, and its barrier depends on the cell's size. It was searched with PET-MAD, on which its way between the saddles rests. The other methods have only the saddle that is highest in the main one.", "known_errors": ["The checks against measurements give mean differences, for r²SCAN+rVV10 unless another method is named. Our marks were set beforehand. A value's is in brackets, and changes between compositions or stresses have to be within 50% of their size, with 80% going the right way.", "The polarisation, against the remanent one of AlScN, AlBN, AlYN, AlGdN, GaScN and ZnMgO films: 7% off on 15 values (mark 10%); the changes are 37% off; 6 of 6 go the right way. This met our marks.", "The steepest slope of a uniform reversal's energy against its polarisation, in stress-free cells, against alloy films' coercive fields: 4.0 times as large on 9 values (mark 50%). This missed our marks. In clamped AlScN it's 6 times. Films switch by nuclei and moving walls.", "That slope's relative changes, against those of coercive fields: the changes are 39% off; 12 of 14 go the right way. This met our marks.", "Barriers have no measured values. Other dopants weren't checked, nor the effects of vacancies.", "VASP's r²SCAN+rVV10 differs by 1% on 6 barriers (of 228 meV per formula unit on average).", "In undoped crystals, on 24 barriers (of 409 meV per formula unit on average), the differences from the RPA are 3% for r²SCAN+rVV10, 4% for r²SCAN, 8% for PBEsol, 4% for LDA and 2% for HSE06.", "The free path is searched twice, the second time harder, and the lower sound one is kept. ", "Our DFT code warns that the Berry phases' mesh is coarse, but 2×2×4 k-points changed 7 polarisations by 0.2% at most.", "Another quasi-random arrangement of the dopants changed 12 uniform barriers by 4% on average, and 19 meV per formula unit at most."], "starting_state": {"r²SCAN+rVV10": {"a_A": 3.208, "c_A": 5.18, "c_over_a": 1.615, "mean_u": 0.3785, "least_and_most_buckling_of_a_column_A": [0.53, 0.73], "volume_per_cation_site_A3": 23.09, "by_element": {"Ga": {"coordination": 3.9, "bond_A": 1.944, "bader_charge_e": 1.66}, "Mg": {"coordination": 3.9, "bond_A": 2.043, "bader_charge_e": 1.7}, "Ge": {"coordination": 3.8, "bond_A": 1.87, "bader_charge_e": 2.05}, "N": {"coordination": 3.8, "bond_A": 1.94, "bader_charge_e": -1.77}}}, "gap_eV": {"r²SCAN+rVV10": 1.56, "HSE06": 2.45}}, "uniform_reversal": {"by the layered hexagonal structure": {"motion": "Each buckled layer flattens, and buckles the other way.", "barrier_meV_per_formula_unit": {"r²SCAN+rVV10": 376.8, "r²SCAN": 386.6, "PBEsol": 351.0, "LDA": 359.1, "HSE06": 385.9}, "polarisation_uC_per_cm2": {"r²SCAN+rVV10": 130.1, "r²SCAN": 129.6, "PBEsol": 129.5, "LDA": 132.1}, "steepest_slope_as_a_field_there_and_back_MV_per_cm": {"r²SCAN+rVV10": [39.1, 37.4], "r²SCAN": [39.6, 38.2], "PBEsol": [36.9, 34.9], "LDA": [37.7, 36.1]}, "reversed_state's_energy_meV_per_formula_unit": {"r²SCAN+rVV10": 15.9, "r²SCAN": 15.9, "PBEsol": 14.9, "LDA": 15.0}, "r²SCAN+rVV10": {"anions'_mean_travel_against_the_cations_A": 1.257, "effective_charge_of_an_anion_over_that_travel_e": -2.98, "images": {"charge_switched_uC_per_cm2": [0.0, 6.4, 16.0, 30.9, 54.6, 88.3, 128.8, 171.4, 205.9, 229.4, 244.2, 253.8, 260.3], "energy_meV_per_formula_unit": [0.0, 20.5, 74.0, 153.1, 250.1, 340.0, 377.4, 339.2, 253.7, 162.4, 87.0, 35.6, 15.9], "largest_force_left_eV_per_A": 0.08}}, "top": {"r²SCAN+rVV10": {"a_A": 3.363, "c_A": 4.524, "c_over_a": 1.346, "mean_u": 0.4994, "least_and_most_buckling_of_a_column_A": [-0.01, 0.01], "volume_per_cation_site_A3": 22.15, "by_element": {"Ga": {"coordination": 3.8, "bond_A": 1.966, "bader_charge_e": 1.7}, "Mg": {"coordination": 4.5, "bond_A": 2.096, "bader_charge_e": 1.71}, "Ge": {"coordination": 3.9, "bond_A": 1.904, "bader_charge_e": 2.08}, "N": {"coordination": 3.9, "bond_A": 1.97, "bader_charge_e": -1.8}}}, "gap_eV": {"r²SCAN+rVV10": 1.13, "HSE06": 1.95}}}}, "lowest_free_path_found": {"search": "PET-MAD relaxed 10 paths, towards 1 reversed state. The one that was kept, by its r²SCAN+rVV10 top, began as the route by the layered hexagonal structure, taken by single columns. It has 19 high summits in PET-MAD, of which r²SCAN+rVV10 refined 1.", "barrier_meV_per_formula_unit": {"r²SCAN+rVV10": 105.6, "r²SCAN": 101.1, "PBEsol": 99.6, "LDA": 105.0, "HSE06": 98.4}, "r²SCAN+rVV10": {"barrier_eV_per_cell": 5.07, "barrier_over_the_lowest_uniform_one": 0.28, "columns_at_the_top": {"under a fifth of the way": 13, "on their way": 1, "over four fifths of the way": 10}}, "top": {"r²SCAN+rVV10": {"a_A": 3.224, "c_A": 5.234, "c_over_a": 1.624, "mean_u": 0.483, "least_and_most_buckling_of_a_column_A": [-0.76, 0.72], "volume_per_cation_site_A3": 23.55, "by_element": {"Ga": {"coordination": 3.8, "bond_A": 1.938, "bader_charge_e": 1.66}, "Mg": {"coordination": 3.9, "bond_A": 2.041, "bader_charge_e": 1.7}, "Ge": {"coordination": 3.9, "bond_A": 1.872, "bader_charge_e": 2.06}, "N": {"coordination": 3.7, "bond_A": 1.937, "bader_charge_e": -1.77}}}, "gap_eV": {"r²SCAN+rVV10": 1.57, "HSE06": 2.42}}}, "changes": {"from": "GaN, stress-free", "the barrier to uniform reversal by the layered hexagonal structure, in meV per formula unit": {"r²SCAN+rVV10": -113.4, "r²SCAN": -108.8, "PBEsol": -117.1, "LDA": -127.9, "HSE06": -103.8, "methods_agree_on_the_sign": "yes"}, "the barrier on the lowest free path found, in meV per formula unit": {"r²SCAN+rVV10": -20.6, "r²SCAN": -18.9, "PBEsol": -18.9, "LDA": -21.6, "HSE06": -18.0, "methods_agree_on_the_sign": "yes"}, "the polarisation that reverses by the layered hexagonal structure, in μC/cm²": {"r²SCAN+rVV10": -4.1, "r²SCAN": -3.9, "PBEsol": -4.2, "LDA": -4.5, "methods_agree_on_the_sign": "yes"}}, "r²SCAN+rVV10_structure_at_the_top_by_the_layered_hexagonal_structure": {"cell_A": [[10.088, 0.0, 0.0], [0.0, 11.648, 0.0], [0.0, 0.0, 9.049]], "fractional_positions": {"Ga": "0.0029 0.9994 0.9849; 0.1691 0.2494 0.9835; 0.9976 0.9967 0.4539; 0.1700 0.2490 0.4559; 0.0009 0.1671 0.7185; 0.1608 0.4112 0.7239; 0.9984 0.6661 0.2184; 0.0027 0.5010 0.4637; 0.9923 0.6636 0.7214; 0.3401 0.1640 0.2256; 0.5006 0.4162 0.2166; 0.4982 0.2506 0.4913; 0.4980 0.9203 0.2131; 0.5028 0.9236 0.7265; 0.8381 0.2505 0.9707; 0.6704 0.9981 0.4665; 0.8368 0.2466 0.4680; 0.6743 0.1648 0.7212; 0.8352 0.4155 0.7143; 0.6641 0.4959 0.9543; 0.8278 0.9195 0.2016; 0.6634 0.5013 0.4841; 0.8314 0.7566 0.4668; 0.6767 0.6705 0.7262", "Mg": "0.0020 0.1651 0.2206; 0.1704 0.4165 0.2164; 0.1706 0.9115 0.2214; 0.1639 0.9204 0.7181; 0.3341 0.9995 0.9659; 0.3356 0.9982 0.4735; 0.3310 0.1639 0.7147; 0.5019 0.4173 0.7220; 0.3310 0.4972 0.9548; 0.3316 0.6648 0.7201; 0.6658 0.0040 0.9726; 0.8331 0.7503 0.9729", "Ge": "0.0020 0.4974 0.9764; 0.1660 0.7521 0.9529; 0.1615 0.7529 0.4875; 0.5003 0.2529 0.9492; 0.4959 0.7500 0.9540; 0.3345 0.6616 0.2195; 0.3320 0.4970 0.4868; 0.5041 0.7520 0.4853; 0.6617 0.1735 0.2181; 0.8254 0.4203 0.2240; 0.6617 0.6645 0.2138; 0.8368 0.9234 0.7383", "N": "0.9902 0.9908 0.2209; 0.1779 0.2463 0.2201; 0.0001 0.1660 0.4684; 0.1673 0.4237 0.4659; 0.9887 0.0041 0.7165; 0.1574 0.2524 0.7185; 0.0006 0.1664 0.9702; 0.1554 0.4180 0.9713; 0.9837 0.5001 0.2108; 0.1733 0.7321 0.2267; 0.9995 0.6678 0.4635; 0.1593 0.9058 0.4687; 0.9938 0.5001 0.7292; 0.1541 0.7412 0.7141; 0.0119 0.6602 0.9757; 0.1595 0.9044 0.9706; 0.3409 0.0015 0.2180; 0.5057 0.2533 0.2154; 0.3372 0.1747 0.4696; 0.4979 0.4205 0.4673; 0.3419 0.9922 0.7206; 0.5162 0.2460 0.7263; 0.3425 0.1789 0.9702; 0.5054 0.4124 0.9706; 0.3443 0.5072 0.2347; 0.4976 0.7422 0.2249; 0.3361 0.6704 0.4670; 0.5123 0.9046 0.4615; 0.3241 0.4946 0.7038; 0.5126 0.7502 0.7166; 0.3319 0.6752 0.9727; 0.5073 0.9003 0.9767; 0.6664 0.0089 0.2222; 0.8212 0.2608 0.2190; 0.6663 0.1682 0.4551; 0.8331 0.4197 0.4562; 0.6737 0.0005 0.7159; 0.8329 0.2536 0.7192; 0.6641 0.1792 0.9840; 0.8355 0.4226 0.9819; 0.6676 0.5041 0.2218; 0.8220 0.7475 0.2198; 0.6619 0.6676 0.4563; 0.8322 0.9162 0.4799; 0.6786 0.5081 0.7171; 0.8344 0.7562 0.7186; 0.6492 0.6615 0.9824; 0.8388 0.9206 0.9588"}}, "run_times": ["one route's r²SCAN+rVV10 relaxations and elastic bands in our DFT code, with starts and steps from PET-MAD (96 atoms): 671 s on 8 vCPUs (AMD EPYC 9755).", "a search for paths with PET-MAD, and its r²SCAN+rVV10 saddles in our DFT code, 2 runs (96 atoms): 2,728 to 6,480 s each on 16 vCPUs (AMD EPYC 9755, Intel Xeon 6975P-C).", "r²SCAN+rVV10 single points in our DFT code, with a search for lower electronic states and Bader charges (96 atoms): 685 s on 8 vCPUs (AMD EPYC 9755).", "the phases, bands and saddle relaxed again in r²SCAN, in our DFT code, with steps from PET-MAD (96 atoms): 476 s on 8 vCPUs (AMD EPYC 9755).", "r²SCAN single points in our DFT code, with a search for lower electronic states (96 atoms): 123 s on 8 vCPUs (AMD EPYC 9755).", "the phases, bands and saddle relaxed again in PBEsol, in our DFT code, with steps from PET-MAD (96 atoms): 576 s on 8 vCPUs (AMD EPYC 9755).", "PBEsol single points in our DFT code, with a search for lower electronic states (96 atoms): 303 s on 8 vCPUs (AMD EPYC 9755).", "the phases, bands and saddle relaxed again in LDA, in our DFT code, with steps from PET-MAD (96 atoms): 465 s on 8 vCPUs (AMD EPYC 9755).", "LDA single points in our DFT code, with a search for lower electronic states (96 atoms): 102 s on 8 vCPUs (AMD EPYC 9755).", "HSE06 single points in our DFT code, with a search for lower electronic states (96 atoms): 79 s on one H100.", "r²SCAN+rVV10 single points in our DFT code, with a search for lower electronic states and Berry phases (96 atoms): 250 s on 8 vCPUs (AMD EPYC 9755).", "r²SCAN single points in our DFT code, with a search for lower electronic states and Berry phases (96 atoms): 208 s on 8 vCPUs (AMD EPYC 9755).", "PBEsol single points in our DFT code, with a search for lower electronic states and Berry phases (96 atoms): 187 s on 8 vCPUs (AMD EPYC 9755).", "LDA single points in our DFT code, with a search for lower electronic states and Berry phases (96 atoms): 206 s on 8 vCPUs (AMD EPYC 9755)."]}